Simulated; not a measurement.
{"formula": "FeSbO2Cl", "space_group": "P1", "property": "magnetic ground state among collinear orders", "method": {"name": "r²SCAN+U+rVV10 (U = 2.5 eV on Fe)", "program": "dft", "known_error": "On oxides and halides with a U in our tests, it told rightly whether a magnet has a net moment or is an antiferromagnet in 158 of 184, missed measured ordered moments by 0.3 μB on average, and gave an order to 10 of 11 that really have none. Its competing phases and elements may have used any of our builds. Put on one zero, their energies agreed within 0.13 meV per atom in nine of ten, but about one magnetic run in fifty ended in another state."}, "notes": ["The moments are spins alone, and a site's is that within a sphere whose radius is about 0.4 of its atom's shortest bond.", "A label such as Fe1 counts that element's sites, in the structure's order.", "The values with spin–orbit coupling rest on a further run, with no atom moved and the spins started along c. All the others leave it out.", "In our tests on oxides, the gap in r²SCAN with a U missed measured ones by 0.5 eV on average, and was about as often too wide as too narrow.", "With a U, an order of the d orbitals can distort a crystal far more than it really does."], "caution": "Some of these results are doubtful; see the notes after them.", "values": {"magnetic_order": "antiferromagnetic", "kind_of_order_is_decided_in_this_method": true, "net_moment_μB_per_formula_unit": 0.0, "site_moments_μB": {"Fe1": [3.44, -3.44], "Fe2": [3.44, -3.44], "O3": [0.04, -0.04]}, "with_spin_orbit": {"sizes_of_spin_moments_μB": {"Fe": 3.44}}, "without_it_on_the_same_k_points": {"sizes_of_spin_moments_μB": {"Fe": 3.44}}, "list_of_orders": [{"order": "the ground state's order (spins opposed in half of the Fe–Fe pairs at 3.11 Å, half at 4.16 Å, none at 5.79 Å and all at 7.49 Å)", "energy_meV_per_magnetic_atom": -4.3}, {"order": "spins opposed in half of the Fe–Fe pairs at 3.11 Å, half at 4.16 Å, none at 5.79 Å and none at 7.49 Å", "energy_meV_per_magnetic_atom": -4.3}, {"order": "spins opposed in half of the Fe–Fe pairs at 3.11 Å, half at 4.16 Å, all at 5.79 Å and all at 7.49 Å", "energy_meV_per_magnetic_atom": -3.1}, {"order": "spins opposed in half of the Fe–Fe pairs at 3.11 Å, half at 4.16 Å, all at 5.79 Å and none at 7.49 Å", "energy_meV_per_magnetic_atom": -2.9}, {"order": "parallel spins", "energy_meV_per_magnetic_atom": 0}, {"order": "spins opposed in all of the Fe–Fe pairs at 3.11 Å, all at 4.16 Å, none at 5.79 Å and all at 7.49 Å", "energy_meV_per_magnetic_atom": 6.7}]}, "structure": {"cell": {"a": 3.823, "b": 5.776, "c": 7.473, "alpha": 103.87, "beta": 90.15, "gamma": 90.25}, "sites": [["Fe", "1a", 0, 0, 0], ["Fe", "1a", 0.4952, 0.6642, 0.1476], ["Sb", "1a", 0.4887, 0.6445, 0.6716], ["Sb", "1a", 0.9902, 0.0194, 0.4766], ["O", "1a", 0.488, 0.847, 0.9322], ["O", "1a", 0.4886, 0.8578, 0.4753], ["O", "1a", 0.985, 0.8167, 0.2164], ["O", "1a", 0.9894, 0.8064, 0.6737], ["Cl", "1a", 0.4802, 0.2929, 0.2474], ["Cl", "1a", 0.9821, 0.3709, 0.9002]], "relaxed_in": "r²SCAN+U+rVV10 (U = 2.5 eV on Fe)", "starting_structure": "a calculated one from the Alexandria database"}, "ground_state": {"method": "r²SCAN+U+rVV10", "program": "dft", "energy_above_hull_meV_per_atom": 28}, "notes_on_the_results": {"notes": ["By their coarse meshes of k-points, the list's energies can be several meV off.", "The crystal's structure is within 0.1 Å of space group P2_1.", "The crystal's relaxation began in space group P2_1/m with 10 atoms in the primitive cell, and didn't keep that symmetry.", "Spins are opposed in all of the Fe1–Fe2 pairs at 3.10 Å and in none at 3.12 Å. The spins form (101) layers 1.2 to 2.2 Å apart, two up and two down.", "This is the lowest state found from 18 collinear starts. The list's distances and energies, per Fe, are from rougher runs with fewer k-points, on the structure relaxed from parallel spins. With the two compared states relaxed and with the full k-points, this state lies 4.7 meV per Fe below parallel spins. The list leaves out further states, from −2.7 up.", "The electrons with a U may settle in several states, and this is the lowest that a search found in this cell. The orbitals with a U have less symmetry than the starting structure, and the atoms were free to follow. A run that starts from free atoms' orbitals, with high parallel spins, ends instead in another insulating state. That lies 7 meV per atom above the lowest state that a search of the orbitals finds, with both on a starting guess that a learned potential had relaxed and DFT hadn't."]}}